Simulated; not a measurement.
{"formula": "La5Co2Sn", "space_group": "I4/mcm", "property": "relaxed structure and formation energy", "method": {"name": "r²SCAN", "program": "dft", "known_error": "On magnetic metals in our tests, it missed measured formation enthalpies by 0.08 eV per atom and volumes by 2% on average. Its competing phases and elements may have used any of our builds. Put on one zero, their energies agreed within 0.13 meV per atom in nine of ten, but about one magnetic run in fifty ended in another state."}, "notes": ["A learned potential took the relaxation's first steps, and DFT finished it. No distortion of lower symmetry was looked for, except any that an order of spins or orbitals brings, so the crystal may be unstable against one.", "The values with spin–orbit coupling rest on a further run, with no atom moved and the spins started along c. All the others leave it out.", "The hull is built from a list of measured and predicted phases of these elements, in the same method. Most of those were relaxed by a learned potential and then loosely by DFT, which in a few left the potential's cell as it was.", "In our tests the cohesive energies of 22 transition metals missed by 0.4 eV per atom on average, and a compound carries its elements' errors in proportion.", "The states at the Fermi level are averaged over about 0.1 eV.", "A label such as La1 counts that element's sites, in the structure's order.", "The formation energy is relative to double hcp La, ferromagnetic fcc Co (lower in r²SCAN than its usual form) and grey Sn.", "Our list of phases has no other structure of this formula, so none was compared.", "r²SCAN puts the magnetic metals Cr, Fe and Co too low in energy beside many of their compounds, so one that has been made can seem unstable, most of all where that element is among its competing phases. In our tests, the formation energies of CoSb, Co₂P, Zr₂Co, HfCo₂, FeGe, FeSi and Cr₃Si lay about 0.1 to 0.2 eV per atom above measured ones, but those of Pt's alloys with Cr or Fe (CrPt₃, FePt, FePt₃ and Fe₃Pt) lay about as far below. r²SCAN puts grey tin, the reference for Sn, about 0.1 eV per atom too far below white tin, the metal (against the real difference in Mehl et al., arXiv:2010.07168). So a metal's formation energy can be about 0.1 eV too high for each Sn atom, as our fit to measured intermetallics also finds, with a wide scatter. That changes its energy above the hull only where elemental Sn is a competing phase.", "r²SCAN can give a metal moments that are too large, or that the real one lacks, and can choose the wrong order."], "structure": {"cell": {"a": 8.064, "c": 13.96}, "sites": [["La", "4c", 0, 0, 0], ["La", "16l", 0.1584, 0.6584, 0.1332], ["Co", "8h", 0.3584, 0.8584, 0], ["Sn", "4a", 0, 0, 0.25]], "relaxed_in": "r²SCAN", "before_relaxation": {"source": "a calculated one from the Alexandria database", "space_group": "I4/mcm", "cell": {"a": 7.974, "c": 14.001}, "sites": [["La", "4c", 0, 0, 0], ["La", "16l", 0.1591, 0.6591, 0.132], ["Co", "8h", 0.3607, 0.8607, 0], ["Sn", "4a", 0, 0, 0.25]]}}, "values": {"formation_energy_eV_per_atom": -0.255, "energy_above_hull_meV_per_atom": 73, "cohesive_energy_eV_per_atom": 4.3, "band_gap_eV": 0.0, "states_at_fermi_level_per_eV_per_atom": 0.64, "unenhanced_sommerfeld_coefficient_mJ_per_K2_per_mol_of_atoms": 1.5, "density_g_per_cm3": 6.81, "volume_Å3_per_atom": 28.37, "magnetic_order": "antiferromagnetic", "kind_of_order_is_decided_in_this_method": true, "net_moment_μB_per_formula_unit": 0.0, "formation_energy_with_spin_orbit_eV_per_atom": -0.257, "band_gap_with_spin_orbit_eV": 0.0, "states_at_fermi_level_with_spin_orbit_per_eV_per_atom": 0.64, "dimensions_of_bonding": 3, "is_polar": false, "nearest_neighbours_Å": {"La–Co": 2.94, "La–Sn": 3.45}, "neighbours": {"La1": "4 Co at 3.11 Å, 2 Sn at 3.49 Å and 8 La at 3.56 Å", "La2": "3 Co (1 at 2.94 and 2 at 3.05 Å), 2 Sn at 3.45 Å and 5 La at 3.56 to 3.87 Å", "Co": "8 La (2 at 2.94, 4 at 3.05 and 2 at 3.11 Å) and 1 Co at 3.23 Å", "Sn": "10 La (8 at 3.45 and 2 at 3.49 Å)"}, "lowest_mixture_of_other_formulas": [{"formula": "La5CoSn2", "space_group": "Pbam", "share_of_atoms": 0.5, "formation_energy_eV_per_atom": -0.593, "structure_is_by_analogy": true}, {"formula": "LaCo", "space_group": "P6_3/mmc", "share_of_atoms": 0.292, "formation_energy_eV_per_atom": -0.07, "structure_is_from": "our own calculations"}, {"formula": "La4Co", "space_group": "I4_1/amd", "share_of_atoms": 0.208, "formation_energy_eV_per_atom": -0.05, "structure_is_from": "Alexandria"}], "energy_above_that_mixture_meV_per_atom": 73}, "notes_on_the_results": {"notes": ["The relaxed crystal is itself among the listed phases, one from Alexandria."]}, "run_times": {"relaxation_and_ground_state": ["The learned potential PET-OMat, first guess at the structure, which DFT may not use (16 atoms): 10 s on 4 vCPUs (AMD EPYC).", "r²SCAN single point, 2 runs (16 atoms): 26 s (5×5×5 k-mesh, light settings) and 38 s (3×3×3 k-mesh, spin-polarised) on 4 vCPUs (AMD EPYC).", "r²SCAN single point, 14 runs (spin-polarised): from 11 s (16 atoms, 5×5×5 k-mesh, light settings) to 1.7 min (32 atoms, 128 k-points) on 16 vCPUs, summing to 9.4 min.", "r²SCAN relaxation, 3 runs (spin-polarised): from 44 s (16 atoms, 5×5×5 k-mesh, 6 steps) to 63 s (32 atoms, 48 k-points, 6 steps) on 16 vCPUs (AMD EPYC), summing to 2.6 min.", "r²SCAN single point with band energies (32 atoms, 128 k-points, bands at 39 k-points, spin-polarised): 1.9 min on 16 vCPUs (AMD EPYC).", "r²SCAN single point with density of states (32 atoms, 32 k-points, 256-point k-mesh for the density of states, spin-polarised): 73 s on 16 vCPUs (AMD EPYC).", "r²SCAN+SOC single point with density of states (32 atoms, 32 k-points, 256-point k-mesh for the density of states): 5.2 min on 16 vCPUs (AMD EPYC).", "Together these used 5.5 vCPU-hours."]}}